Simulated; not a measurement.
{"material": "Al(001) on SiC(10−10) (4H structure)", "family": "metal films on covalent crystals", "design": {"metal": "Al(001)", "substrate": "4H-SiC(10-10)"}, "interface": "Al(001) on SiC(10−10) (4H structure)", "metal_structure": "fcc", "model": "A clean film on a clean face, at 0 K. It is strained to a common cell with at least six of its atoms to a layer, and never to a smaller one or a multiple of that, even where the two lattices match, so it usually meets the face at many different sites. The work of adhesion is the work to part them, or twice the metal's surface energy if that is less. The contact angle follows from it by the Young–Dupré equation.", "method": "r²SCAN+rVV10 with PAW at 450 eV, in the DFT code. The learned potential PET-MAD searched for the face's reconstruction and the film's placing, and DFT relaxed the lowest that it found, with the ceramic's lower half held and the film's outer layers rigid. There is no dipole correction. Each material's crystal and surface energy, and an insulator's band edges, were calculated once beforehand, and aren't among this design's timed runs.", "check_against_measurements": {"summary": "This method failed its check. The work of adhesion was compared with published wetting, mostly read at second hand. Nearly all is of liquid drops, whose works were divided by 0.78, the median ratio of the liquids' measured tensions to the calculated surface energies. On 27 pairs, changes were 0.65 J/m² off, where 0.45 was allowed and predicting none gives 0.61, and the values were 0.7 J/m² too high on average, perhaps because the measured faces were oxidised. Changes of metal on one crystal were 0.44 off, against 0.70, and changes of crystal 0.92, against 0.36. The angle was not scored, and the height and the barrier are unchecked. Only six of the listed crystals were compared, and no film of Sb, Bi or a compound.", "properties": {}}, "known_limit": "The work to part is the strained film's, while the metal's surface energy is the unstrained one. The contact angle, the cap on the work of adhesion and any interface energy therefore mix the two, and may be biased where the strain changes the film's area by over 5%, as it does in this cell. The size of that bias wasn't calculated.", "work_of_adhesion_J_per_m2": 2.39, "work_to_part_J_per_m2": 2.9, "work_to_part_before_sides_relax_J_per_m2": 3.9, "work_to_part_by_PET_MAD_J_per_m2": 2.6, "given_back_as_sides_relax_J_per_m2": {"film": 0.34, "ceramic": 0.66}, "contact_angle_degrees": 0, "metal_surface_energy_J_per_m2": 1.2, "ceramic_surface_energy_mean_of_both_faces_J_per_m2": 3.38, "first_layer_above_highest_ceramic_atom_angstrom": 1.72, "first_layer_to_nearest_ceramic_atom": {"Al–Si": {"least_angstrom": 2.39, "mean_angstrom": 2.71, "film_atoms": 11, "film_atoms_near_the_least": 6, "near_means_within_angstrom": 0.35}, "Al–C": {"least_angstrom": 1.96, "mean_angstrom": 2.57, "film_atoms": 11, "film_atoms_near_the_least": 6, "near_means_within_angstrom": 0.35}}, "in_the_top_angstrom_of_a_cell_of_the_bare_face": "3 C and 3 Si", "area_angstrom2": 92.9, "film_principal_strains": [0.0463, 0.0139], "angle_as_laid_between_film_shortest_in_plane_bond_and_face_shortest_repeat_degrees": 18.1, "k_mesh": [3, 3, 1], "electron_barrier_with_HSE06_edges_eV": 1.58, "ceramic_HSE06_gap_on_its_mesh_eV": 3.14, "barrier_range_over_the_middle_atoms_eV": 0.84, "barrier_definition": "The bulk's HSE06 conduction edge, lined up on the electrostatic potential at the slab's middle atoms, less the slab's r²SCAN+rVV10 Fermi level. The range is the span of those atoms' line-ups. That span is between single sites of a thin, relaxed slab, and isn't the mean's error. In 173 test designs the innermost atoms alone moved the mean by at most about 0.25 eV.", "bulk_HSE06_and_r2SCAN_edges_seconds_on_16_CPUs": 20, "crystals": ["SiC is indexed in P63mc, with a = 3.075 Å, c = 10.067 Å, as DFT relaxed it. It started from the Materials Project's entry mp-11714, which PET-MAD relaxed first."], "structure_relaxed_by_PET_MAD": {"cell_angstrom": [[-9.224, 0.0, 0.0], [-3.075, -10.067, 0.0], [0.0, 0.0, 28.332]], "elements": ["Si", "Si", "Si", "C", "C", "C", "Si", "Si", "Si", "Si", "Si", "Si", "C", "C", "C", "C", "C", "C", "Si", "Si", "Si", "C", "C", "C", "Si", "Si", "Si", "C", "C", "C", "Si", "Si", "Si", "Si", "Si", "Si", "C", "C", "C", "C", "C", "C", "Si", "Si", "Si", "C", "C", "C", "Si", "Si", "Si", "C", "C", "C", "Si", "Si", "Si", "Si", "Si", "Si", "C", "C", "C", "C", "C", "C", "Si", "Si", "Si", "C", "C", "C", "Si", "Si", "Si", "C", "C", "C", "Si", "Si", "Si", "Si", "Si", "Si", "C", "C", "C", "C", "C", "C", "Si", "Si", "Si", "C", "C", "C", "Al", "Al", "Al", "Al", "Al", "Al", "Al", "Al", "Al", "Al", "Al", "Al", "Al", "Al", "Al", "Al", "Al", "Al", "Al", "Al", "Al", "Al", "Al", "Al", "Al", "Al", "Al", "Al", "Al", "Al", "Al", "Al", "Al", "Al", "Al", "Al", "Al", "Al", "Al", "Al", "Al", "Al", "Al", "Al"], "positions_angstrom": [[-7.687, -2.406, 5.551], [-4.612, -2.406, 5.551], [-1.537, -2.406, 5.551], [-7.687, -0.69, 5.5], [-4.612, -0.69, 5.5], [-1.537, -0.69, 5.5], [-9.224, -9.983, 6.136], [-6.15, -9.983, 6.136], [-3.075, -9.983, 6.136], [-9.224, -5.103, 6.415], [-6.149, -5.103, 6.415], [-3.074, -5.103, 6.415], [-9.224, -8.151, 6.32], [-6.149, -8.151, 6.32], [-3.074, -8.151, 6.32], [-9.224, -3.27, 6.117], [-6.149, -3.27, 6.117], [-3.075, -3.27, 6.117], [-7.686, -7.599, 7.105], [-4.612, -7.599, 7.105], [-10.761, -7.599, 7.105], [-7.687, -5.694, 7.177], [-4.612, -5.694, 7.177], [-10.761, -5.694, 7.177], [-9.224, -2.474, 8.034], [-6.149, -2.474, 8.034], [-3.075, -2.474, 8.034], [-9.224, -0.607, 8.021], [-6.149, -0.607, 8.021], [-3.075, -0.607, 8.021], [-7.687, -10.054, 8.9], [-4.612, -10.054, 8.9], [-10.762, -10.054, 8.9], [-7.687, -5.024, 8.969], [-4.612, -5.024, 8.969], [-1.537, -5.024, 8.969], [-7.687, -8.172, 8.959], [-4.612, -8.172, 8.959], [-10.762, -8.172, 8.959], [-7.687, -3.144, 8.884], [-4.612, -3.144, 8.884], [-1.537, -3.144, 8.884], [-9.224, -7.549, 9.816], [-6.149, -7.549, 9.816], [-3.075, -7.549, 9.816], [-9.224, -5.656, 9.816], [-6.149, -5.656, 9.816], [-3.075, -5.656, 9.816], [-7.684, -2.493, 10.717], [-4.61, -2.491, 10.712], [-1.533, -2.492, 10.721], [-7.688, -0.616, 10.709], [-4.613, -0.613, 10.71], [-1.537, -0.614, 10.714], [-9.227, -10.062, 11.597], [-6.151, -10.06, 11.6], [-3.073, -10.062, 11.602], [-9.229, -5.014, 11.602], [-6.152, -5.018, 11.599], [-3.082, -5.014, 11.602], [-9.224, -8.173, 11.59], [-6.144, -8.174, 11.591], [-3.064, -8.172, 11.592], [-9.216, -3.132, 11.615], [-6.143, -3.135, 11.601], [-3.076, -3.13, 11.604], [-7.685, -7.539, 12.438], [-4.603, -7.538, 12.44], [-10.756, -7.527, 12.452], [-7.692, -5.653, 12.461], [-4.621, -5.644, 12.474], [-10.769, -5.629, 12.475], [-6.136, -2.525, 13.427], [-3.083, -2.51, 13.428], [-9.201, -2.521, 13.45], [-6.16, -0.634, 13.403], [-3.095, -0.618, 13.412], [-9.214, -0.631, 13.412], [-4.64, 0.014, 14.293], [-1.54, -0.021, 14.31], [-7.684, 0.012, 14.295], [-7.697, -5.045, 14.251], [-4.636, -5.022, 14.273], [-1.565, -4.969, 14.263], [-7.7, -8.172, 14.207], [-4.577, -8.2, 14.196], [-10.739, -8.171, 14.222], [-7.65, -3.181, 14.296], [-4.611, -3.151, 14.317], [-1.536, -3.096, 14.31], [-9.222, -7.472, 15.054], [-6.133, -7.588, 15.016], [-3.058, -7.515, 15.045], [-9.259, -5.598, 15.096], [-6.167, -5.719, 15.093], [-3.095, -5.657, 15.078], [-12.461, -5.371, 17.029], [-9.477, -4.747, 16.918], [-7.271, -3.059, 16.286], [-13.649, -2.679, 16.327], [-14.52, -9.144, 16.922], [-11.79, -8.154, 17.36], [-8.898, -7.451, 17.44], [-15.394, -6.028, 17.065], [-10.848, -2.168, 16.168], [-10.928, -10.618, 16.829], [-17.219, -10.078, 16.863], [-14.26, -4.356, 18.824], [-11.463, -3.466, 18.653], [-8.791, -2.614, 18.532], [-6.014, -1.82, 18.6], [-16.22, -8.221, 18.981], [-13.621, -7.163, 18.918], [-10.723, -6.232, 18.959], [-7.872, -5.355, 18.971], [-15.502, -10.947, 18.8], [-12.784, -10.083, 18.883], [-9.906, -9.25, 18.99], [-12.533, -5.416, 20.837], [-9.737, -4.501, 20.837], [-6.942, -3.586, 20.837], [-13.371, -2.671, 20.837], [-14.489, -9.077, 20.837], [-11.694, -8.162, 20.837], [-8.899, -7.247, 20.837], [-15.328, -6.332, 20.837], [-10.576, -1.756, 20.837], [-10.856, -10.907, 20.837], [-17.284, -9.992, 20.837], [-14.35, -4.501, 22.832], [-11.554, -3.586, 22.832], [-8.759, -2.671, 22.832], [-5.964, -1.756, 22.832], [-16.306, -8.162, 22.832], [-13.511, -7.247, 22.832], [-10.716, -6.332, 22.832], [-7.92, -5.416, 22.832], [-15.468, -10.907, 22.832], [-12.672, -9.992, 22.832], [-9.877, -9.077, 22.832]]}, "structure_relaxed_by_DFT": {"cell_angstrom": [[-9.224, 0.0, 0.0], [-3.075, -10.067, 0.0], [0.0, 0.0, 28.332]], "elements": ["Si", "Si", "Si", "C", "C", "C", "Si", "Si", "Si", "Si", "Si", "Si", "C", "C", "C", "C", "C", "C", "Si", "Si", "Si", "C", "C", "C", "Si", "Si", "Si", "C", "C", "C", "Si", "Si", "Si", "Si", "Si", "Si", "C", "C", "C", "C", "C", "C", "Si", "Si", "Si", "C", "C", "C", "Si", "Si", "Si", "C", "C", "C", "Si", "Si", "Si", "Si", "Si", "Si", "C", "C", "C", "C", "C", "C", "Si", "Si", "Si", "C", "C", "C", "Si", "Si", "Si", "C", "C", "C", "Si", "Si", "Si", "Si", "Si", "Si", "C", "C", "C", "C", "C", "C", "Si", "Si", "Si", "C", "C", "C", "Al", "Al", "Al", "Al", "Al", "Al", "Al", "Al", "Al", "Al", "Al", "Al", "Al", "Al", "Al", "Al", "Al", "Al", "Al", "Al", "Al", "Al", "Al", "Al", "Al", "Al", "Al", "Al", "Al", "Al", "Al", "Al", "Al", "Al", "Al", "Al", "Al", "Al", "Al", "Al", "Al", "Al", "Al", "Al"], "positions_angstrom": [[-7.687, -2.406, 5.551], [-4.612, -2.406, 5.551], [-1.537, -2.406, 5.551], [-7.687, -0.69, 5.5], [-4.612, -0.69, 5.5], [-1.537, -0.69, 5.5], [-9.224, -9.983, 6.136], [-6.15, -9.983, 6.136], [-3.075, -9.983, 6.136], [-9.224, -5.103, 6.415], [-6.149, -5.103, 6.415], [-3.074, -5.103, 6.415], [-9.224, -8.151, 6.32], [-6.149, -8.151, 6.32], [-3.074, -8.151, 6.32], [-9.224, -3.27, 6.117], [-6.149, -3.27, 6.117], [-3.075, -3.27, 6.117], [-7.686, -7.599, 7.105], [-4.612, -7.599, 7.105], [-10.761, -7.599, 7.105], [-7.687, -5.694, 7.177], [-4.612, -5.694, 7.177], [-10.761, -5.694, 7.177], [-9.224, -2.474, 8.034], [-6.149, -2.474, 8.034], [-3.075, -2.474, 8.034], [-9.224, -0.607, 8.021], [-6.149, -0.607, 8.021], [-3.075, -0.607, 8.021], [-7.687, -10.054, 8.9], [-4.612, -10.054, 8.9], [-10.762, -10.054, 8.9], [-7.687, -5.024, 8.969], [-4.612, -5.024, 8.969], [-1.537, -5.024, 8.969], [-7.687, -8.172, 8.959], [-4.612, -8.172, 8.959], [-10.762, -8.172, 8.959], [-7.687, -3.144, 8.884], [-4.612, -3.144, 8.884], [-1.537, -3.144, 8.884], [-9.224, -7.549, 9.816], [-6.149, -7.549, 9.816], [-3.075, -7.549, 9.816], [-9.224, -5.656, 9.816], [-6.149, -5.656, 9.816], [-3.075, -5.656, 9.816], [-7.68, -2.497, 10.712], [-4.607, -2.494, 10.708], [-1.531, -2.495, 10.716], [-7.685, -0.619, 10.701], [-4.612, -0.616, 10.704], [-1.536, -0.617, 10.709], [-9.226, -10.063, 11.589], [-6.152, -10.062, 11.594], [-3.068, -10.062, 11.591], [-9.225, -5.017, 11.597], [-6.148, -5.021, 11.596], [-3.079, -5.016, 11.599], [-9.223, -8.174, 11.582], [-6.141, -8.177, 11.585], [-3.062, -8.174, 11.584], [-9.214, -3.137, 11.603], [-6.138, -3.139, 11.594], [-3.072, -3.134, 11.599], [-7.683, -7.541, 12.426], [-4.598, -7.544, 12.433], [-10.752, -7.53, 12.443], [-7.687, -5.658, 12.453], [-4.616, -5.65, 12.471], [-10.766, -5.63, 12.47], [-6.127, -2.527, 13.418], [-3.073, -2.513, 13.422], [-9.195, -2.524, 13.431], [-6.155, -0.639, 13.381], [-3.092, -0.623, 13.395], [-9.208, -0.635, 13.383], [-4.64, 0.017, 14.264], [-1.532, -0.026, 14.267], [-7.679, 0.015, 14.268], [-7.688, -5.055, 14.239], [-4.627, -5.037, 14.268], [-1.557, -4.973, 14.256], [-7.696, -8.174, 14.175], [-4.57, -8.208, 14.182], [-10.736, -8.174, 14.194], [-7.642, -3.19, 14.277], [-4.6, -3.161, 14.317], [-1.526, -3.093, 14.319], [-9.218, -7.495, 15.037], [-6.135, -7.62, 15.002], [-3.047, -7.534, 15.037], [-9.249, -5.608, 15.082], [-6.161, -5.735, 15.094], [-3.084, -5.664, 15.075], [-12.473, -5.39, 17.013], [-9.5, -4.743, 16.887], [-7.303, -3.053, 16.261], [-13.642, -2.674, 16.323], [-14.54, -9.165, 16.897], [-11.803, -8.171, 17.342], [-8.961, -7.469, 17.414], [-15.43, -6.052, 17.052], [-10.753, -2.054, 16.158], [-10.991, -10.622, 16.764], [-17.268, -10.061, 16.817], [-14.3, -4.379, 18.781], [-11.488, -3.485, 18.612], [-8.812, -2.608, 18.51], [-6.037, -1.825, 18.538], [-16.265, -8.264, 18.921], [-13.663, -7.184, 18.872], [-10.756, -6.236, 18.924], [-7.911, -5.386, 18.932], [-15.526, -10.971, 18.735], [-12.814, -10.086, 18.86], [-9.921, -9.308, 18.947], [-12.562, -5.433, 20.778], [-9.767, -4.518, 20.778], [-6.972, -3.603, 20.778], [-13.4, -2.688, 20.778], [-14.519, -9.094, 20.778], [-11.723, -8.179, 20.778], [-8.928, -7.263, 20.778], [-15.357, -6.348, 20.778], [-10.605, -1.772, 20.778], [-10.885, -10.924, 20.778], [-17.314, -10.009, 20.778], [-14.379, -4.518, 22.772], [-11.584, -3.603, 22.772], [-8.788, -2.688, 22.772], [-5.993, -1.772, 22.772], [-16.336, -8.178, 22.772], [-13.54, -7.263, 22.772], [-10.745, -6.348, 22.772], [-7.95, -5.433, 22.772], [-15.497, -10.924, 22.772], [-12.702, -10.009, 22.772], [-9.907, -9.094, 22.772]]}, "work_of_adhesion_is_capped": "The calculated work to part is larger than the metal's own work of cohesion, so the work of adhesion is the latter. The work to part is the interface's, and a margin of under about 0.1 J/m² doesn't settle which would break first.", "run_times": ["search of a film's placings with PET-MAD (140 atoms): 175 s on 16 vCPUs (AMD EPYC).", "r²SCAN+rVV10 relaxation of a slab, 5 runs (44 to 140 atoms): 59 to 567 s each on 16 vCPUs (AMD EPYC, Intel Xeon).", "r²SCAN+rVV10 levels of a slab (140 atoms): 96 s on 16 vCPUs (Intel Xeon)."]}